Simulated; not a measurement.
{"material": "amorphous Zr₅₅Y₄₅ oxide", "family": "amorphous high-κ oxides", "design": {"base": "Y", "second": "Zr", "second_percent": 55, "third": null, "third_percent": 0, "fourth": null, "fourth_percent": 0, "nitrogen": 0}, "nominal_atomic_percent": {"O": 63.96, "Y": 16.22, "Zr": 19.82}, "method": "One cell of this glass, which learned potentials quenched from the melt and DFT then relaxed. One cell's values scatter about the glass's. Springs kept the hot anions from pairing. So fast a quench leaves more disorder than a real glass has, and the composition may really crystallise or unmix. VASP then calculated the cells in r²SCAN+rVV10 at one k-point, without spin. A cell counts as relaxed if no force is over 0.15 eV/Å. A learned potential proposes how the ions follow a strain or a field, and directions in which it slides are pinned. That can leave one cell's modulus a fifth too high. The moduli are Voigt's averages, an upper bound. Neighbours are counted within 1.32 times the cation's usual distance to its three nearest anions, and their means are over the cations. The mean bond length averages each kind of bond's median. The formation energy is from the elements' crystals and molecules, whose runs had their own cutoff and k-meshes, with no correction. The electrons' responses are plain r²SCAN's. The spectrum is of independent electrons on a finer mesh, with the empty bands raised by HSE06's shift. Tauc's line is fitted where α is 30,000 to 200,000 per cm, and no gap is given where it ends well below the cells' lowest transitions. The index is at 633 nm, from ε∞ in a finite field, with that spectrum's dispersion.", "check_against_measurements": {"summary": "Against measurements on dense films and bulk glasses of oxides and oxynitrides, this method's mean error, and its root-mean-square error in a change, were: density 1% low and 5% (45 cases); Young's modulus 18% low and 21% (29 cases); index 1% high and 3% (34 cases); dielectric constant κ 3% low and 37% (76 cases); Tauc gap 13% low and 23% (31 cases, and 1 with no value). Over amorphous materials of all sorts, they were 1% high and 2% for 50 bond lengths, and 1% high and 13% for 53 coordination numbers. No formation energy or thermal conductivity was compared.", "properties": {"density": {"bar": "met", "least_change_taken_as_resolved": "12%"}, "Young's modulus": {"bar": "missed, with an error in a change of 21% (23% among films), against a bar of 11% and 64% for predicting no change", "least_change_taken_as_resolved": "26%"}, "refractive index": {"bar": "missed, with an error in a change of 4.1% among films, against a bar of 3.5% and 19% for predicting no change", "least_change_taken_as_resolved": "7%"}, "dielectric constant κ": {"bar": "missed, with an error in a change of 37% (45% among films), against a bar of 15% and 90% for predicting no change", "least_change_taken_as_resolved": "57%"}, "Tauc gap": {"bar": "missed, with an error in a change of 23%, against a bar of 9% and 39% for predicting no change", "least_change_taken_as_resolved": "26%"}, "mean bond length": {"bar": "missed, with an error in a change of 2.7% among films, against a bar of 2% and 22% for predicting no change", "least_change_taken_as_resolved": "4%"}, "mean coordination number": {"bar": "missed, with an error in a change of 13% (15% among films), against a bar of 10% and 69% for predicting no change", "least_change_taken_as_resolved": "17%"}}}, "known_limit": "In the comparison with measurements, five of nine films with much La or Zr had a calculated κ of 1.6 to 1.8 times the measured one, though two of LaLuO₃ had a third too little. So a rise in κ that comes from adding either may not be real.", "atoms_in_the_cell": {"O": 64, "Y": 16, "Zr": 20}, "density_g_per_cm3": 5.334, "youngs_modulus_gpa": 129.171, "mean_coordination": 6.5, "mean_bond_length_angstrom": 2.21, "formation_energy_ev_per_atom": -3.75, "static_dielectric_constant": 20.58, "refractive_index": 2.094, "tauc_gap_ev": 5.163, "bulk_modulus_gpa": 103.021, "shear_modulus_gpa": 50.026, "electronic_dielectric_constant": 4.242, "hse06_gap_between_levels_at_gamma_ev": 4.857, "failures": [], "structure_from_the_learned_potential": {"cubic_cell_side_angstrom": 11.021, "positions_angstrom": {"O": [[1.022, 6.103, 8.314], [5.174, 1.672, 6.319], [3.17, 7.752, 4.835], [6.771, 1.632, 0.389], [9.018, 10.317, 3.36], [9.763, 4.811, 9.017], [6.91, 5.181, 9.247], [7.377, 10.382, 8.975], [7.886, 2.201, 8.99], [4.938, 6.95, 2.312], [7.147, 0.134, 4.948], [2.85, 1.381, 3.531], [3.6, 9.935, 0.229], [1.193, 10.313, 3.279], [8.696, 7.506, 3.993], [6.726, 8.221, 7.581], [2.555, 1.722, 6.208], [7.806, 6.971, 1.037], [2.702, 4.158, 5.664], [5.849, 7.151, 5.144], [10.817, 4.343, 3.223], [8.809, 10.42, 6.573], [1.634, 0.207, 8.825], [8.2, 2.145, 6.13], [5.095, 2.297, 9.062], [5.408, 4.261, 6.316], [5.245, 3.953, 0.779], [10.91, 1.452, 5.958], [3.746, 1.433, 0.986], [1.651, 6.593, 2.501], [4.545, 9.889, 8.826], [9.229, 9.789, 0.673], [9.41, 7.681, 6.819], [3.045, 10.352, 6.188], [8.014, 4.592, 3.385], [0.675, 9.382, 5.876], [1.745, 8.126, 10.633], [2.472, 8.172, 7.963], [10.546, 5.947, 0.239], [1.084, 0.01, 0.613], [5.401, 1.878, 3.542], [5.162, 4.423, 3.506], [6.753, 9.034, 3.075], [8.421, 4.812, 6.301], [4.327, 6.339, 7.322], [6.557, 10.132, 0.385], [2.948, 8.772, 2.5], [8.096, 1.914, 3.375], [4.576, 10.537, 3.063], [0.468, 6.796, 5.113], [2.201, 5.425, 10.918], [10.704, 8.494, 2.221], [0.31, 2.699, 8.706], [5.275, 9.722, 5.315], [7.999, 4.215, 0.513], [8.568, 7.763, 9.703], [2.831, 4.184, 8.619], [9.702, 1.304, 0.705], [10.926, 8.859, 8.692], [0.406, 3.293, 0.311], [2.433, 3.841, 2.652], [4.406, 7.25, 10.052], [9.86, 0.212, 9.325], [10.643, 1.507, 3.291]], "Y": [[6.247, 8.528, 9.847], [4.071, 5.66, 4.956], [4.951, 0.502, 10.468], [6.697, 0.269, 2.722], [9.31, 3.11, 2.079], [6.756, 3.251, 4.729], [10.687, 8.166, 10.892], [3.239, 7.223, 0.956], [6.932, 0.777, 7.265], [9.356, 3.152, 7.653], [4.368, 8.571, 6.845], [6.498, 5.39, 2.018], [9.542, 5.693, 4.646], [7.476, 8.901, 5.308], [1.365, 2.713, 4.428], [6.677, 5.97, 7.111]], "Zr": [[4.188, 0.538, 4.987], [1.315, 8.247, 3.798], [0.441, 7.654, 6.987], [1.298, 0.137, 6.757], [6.447, 3.331, 10.164], [8.507, 8.421, 2.263], [1.049, 4.916, 1.659], [8.622, 5.772, 10.374], [10.599, 10.81, 2.12], [3.792, 3.186, 7.103], [3.071, 6.244, 8.842], [9.004, 9.178, 8.16], [8.187, 0.318, 10.624], [4.199, 2.945, 2.29], [2.579, 9.536, 9.513], [0.231, 1.299, 10.217], [9.165, 0.825, 4.842], [2.803, 10.823, 1.981], [4.778, 8.507, 3.601], [0.705, 4.498, 9.605]]}}, "structure_relaxed_by_dft": {"cubic_cell_side_angstrom": 10.996, "positions_angstrom": {"O": [[1.004, 6.101, 8.298], [5.148, 1.669, 6.304], [3.157, 7.75, 4.841], [6.742, 1.63, 0.408], [8.99, 10.28, 3.351], [9.753, 4.753, 8.993], [6.892, 5.174, 9.229], [7.359, 10.344, 8.959], [7.871, 2.159, 9.004], [4.918, 6.922, 2.347], [7.122, 0.129, 4.926], [2.829, 1.394, 3.506], [3.605, 9.893, 0.235], [1.186, 10.302, 3.281], [8.654, 7.461, 3.937], [6.722, 8.196, 7.573], [2.528, 1.726, 6.178], [7.721, 6.988, 0.973], [2.68, 4.16, 5.658], [5.838, 7.136, 5.141], [10.795, 4.328, 3.229], [8.792, 10.414, 6.548], [1.669, 0.232, 8.826], [8.141, 2.132, 6.126], [5.074, 2.293, 9.035], [5.381, 4.257, 6.298], [5.229, 3.958, 0.777], [10.844, 1.516, 5.983], [3.737, 1.425, 0.971], [1.652, 6.582, 2.495], [4.55, 9.855, 8.813], [9.217, 9.761, 0.646], [9.395, 7.689, 6.78], [3.029, 10.339, 6.215], [8.002, 4.581, 3.372], [0.659, 9.402, 5.872], [1.767, 8.058, 10.575], [2.47, 8.152, 7.944], [10.52, 5.929, 0.261], [1.08, 10.945, 0.597], [5.381, 1.878, 3.543], [5.146, 4.413, 3.495], [6.723, 9.016, 3.066], [8.4, 4.782, 6.281], [4.319, 6.323, 7.319], [6.568, 10.112, 0.404], [2.938, 8.755, 2.49], [8.065, 1.914, 3.369], [4.559, 10.518, 3.062], [0.467, 6.802, 5.095], [2.21, 5.405, 10.898], [10.678, 8.478, 2.204], [0.35, 2.666, 8.671], [5.265, 9.71, 5.324], [7.982, 4.203, 0.517], [8.601, 7.73, 9.662], [2.799, 4.183, 8.602], [9.685, 1.294, 0.713], [10.931, 8.87, 8.668], [0.423, 3.264, 0.303], [2.424, 3.852, 2.644], [4.437, 7.212, 10.048], [9.85, 0.225, 9.282], [10.616, 1.501, 3.29]], "Y": [[6.289, 8.469, 9.858], [4.044, 5.654, 4.933], [4.948, 0.484, 10.43], [6.668, 0.282, 2.701], [9.286, 3.101, 2.08], [6.736, 3.255, 4.722], [10.687, 8.147, 10.865], [3.255, 7.202, 0.959], [6.89, 0.747, 7.238], [9.362, 3.087, 7.62], [4.378, 8.556, 6.855], [6.487, 5.386, 2.017], [9.526, 5.677, 4.637], [7.473, 8.87, 5.287], [1.332, 2.728, 4.412], [6.66, 5.95, 7.094]], "Zr": [[4.152, 0.54, 4.979], [1.304, 8.235, 3.769], [0.461, 7.656, 6.967], [1.276, 0.164, 6.766], [6.426, 3.328, 10.155], [8.455, 8.417, 2.223], [1.036, 4.915, 1.644], [8.62, 5.74, 10.335], [10.567, 10.776, 2.114], [3.775, 3.179, 7.088], [3.061, 6.253, 8.843], [9.0, 9.174, 8.139], [8.177, 0.344, 10.585], [4.177, 2.941, 2.289], [2.58, 9.518, 9.496], [0.256, 1.291, 10.199], [9.132, 0.823, 4.835], [2.794, 10.801, 1.973], [4.756, 8.495, 3.614], [0.736, 4.463, 9.559]]}}, "run_times": ["melt and quench on the learned potential PET-MAD-S 1.6 (with VASP's single points, to correct its pressure), 6 runs (97 to 100 atoms): 5,985 to 15,755 s each on 4 vCPUs (AMD EPYC).", "r²SCAN+rVV10 relaxation in VASP, 5 runs (97 to 100 atoms): 374 to 1,231 s each on 16 vCPUs (AMD EPYC, Intel Xeon).", "r²SCAN response to a field in VASP, 3 runs (100 atoms): 1,253 to 2,678 s each on 16 vCPUs (AMD EPYC, Intel Xeon).", "r²SCAN+rVV10 force constants in VASP, 3 runs (100 atoms): 407 to 789 s each on 16 vCPUs (AMD EPYC, Intel Xeon).", "r²SCAN+rVV10 elastic constants in VASP, 5 runs (97 to 100 atoms): 735 to 1,138 s each on 16 vCPUs (AMD EPYC, Intel Xeon).", "HSE06 levels in VASP, 3 runs (100 atoms): 254 to 319 s each on 16 vCPUs (AMD EPYC, Intel Xeon).", "r²SCAN optical spectrum in VASP, 3 runs (100 atoms): 941 to 1,376 s each on 16 vCPUs (AMD EPYC)."]}